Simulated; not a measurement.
{"material": "amorphous AlGaO₃ on Ge", "family": "amorphous insulators on silicon, germanium and other cubic channels", "design": {"channel": "Ge", "host": "Al", "guest": "Ga", "share": 0.5, "nitrogen": 0}, "what": "one periodic stack of amorphous AlGaO₃ and Ge(001), with two interfaces", "formula": "Al30Ga30Ge88O106", "method": "A stack is periodic, with two abrupt interfaces on Ge(001), and has no native oxide, interlayer, hydrogen or fixed charge. The insulator has just enough extra anions to take the electrons of the faces' cut bonds. The insulator was melted and quenched between the faces by the learned potential PET-MAD, with every mass set to 25 u, under restraints that keep the channel whole, its back bonds free of anions, the anions apart and the film unpolarised. Then r²SCAN relaxed it for up to about eight steps at one k-point, with the channel's inner planes held, and lined up the two sides by the potentials at their atoms. The insulator's edges are medians over 6 cells of the glass alone, which PET-MAD quenched and r²SCAN relaxed. They are from PBE0 with 1/ε∞ of exact exchange, in one snapshot of PET-MAD's zero-point and 300 K vibrations. The channel's edges are HSE06's at r²SCAN's lattice, with the valence edge raised as spin–orbit coupling raises r²SCAN's. The code is our DFT code, but for the channel's lattice and spin–orbit shift and the glass's ε∞, which are VASP's.", "check_against_measurements": {"summary": "This method failed its check, against internal photoemission from one group on 12 channels and photoemission from seven groups on silicon. Between channels, a change in the insulator's conduction edge over the channel's valence edge was 0.68 eV off (root mean square), where 0.5 was allowed and predicting no change gives 0.70. A change of insulator was 0.69 eV off for electrons, against 0.64, and 0.87 for holes, against 0.92. Without silica, both were about twice as far off as predicting no change. Against internal photoemission, the conduction edges of insulators other than silica lay 0.5 eV too low on silicon, on average, and 0.5 eV too high on germanium. Barriers for holes were 0.7 eV too high on average, and Al₂O₃'s and HfO₂'s on silicon 0.9 to 2.3 eV too high. Nine of the alloy channels weren't compared, SiGe among them. The channel's gap, which the barrier for electrons subtracts, is unchecked, as are the density, the permittivity and the bonds.", "properties": {}}, "caveats": ["The potential feels no long-range field, and it sets where the ions near the interface end up, and so the interface's dipole. Melting eight pairs again in r²SCAN moved their mean barriers by up to 0.7 eV, and the standard errors leave that out.", "A stack has a gap if r²SCAN gives it over 0.3 eV at its one k-point. The others are averaged in, and the mean is unsound if they are the majority.", "By our own rule, a cell is partly crystallised if its cations' strongest Bragg peak is over half a perfect crystal's. Glassy ones have 0.15 to 0.4 of it, and some lie between.", "The hybrid's gaps of these glasses can miss those of real films by about 2 eV either way. Silica's is 9.9 eV against a measured 8.9 (Afanas'ev and Stesmans, 2000)."], "against_photoemission": "This very pair wasn't compared. In the check's Al₂O₃ on Ge, the insulator's conduction edge over the channel's valence edge is 0.58 eV above one group's measured value, and the barrier for holes is 0.48 eV above what follows from that group's gap of the insulator. This design may miss by another amount.", "this_stack": {"electron_barrier_ev": 0.945, "hole_barrier_ev": 4.263, "r2scan_gap_at_one_k_point_ev": 0.789}, "mean_of_all_stacks": {"electron_barrier_ev": 1.301, "hole_barrier_ev": 3.907, "percent_with_a_gap": 100.0}, "partly_crystallised": false, "strongest_bragg_peak_of_the_cations": 0.193, "mean_atom_of_the_channel_faces": {"bonds_to_insulator_anions": 2.062, "bonds_to_insulator_cations": 0.062, "bonds_along_the_face": 0.0, "share_with_under_four_bonds": 0.0}, "largest_force_left_ev_angstrom": 0.085, "quench_ps": 14.1, "structure_from_learned_potential": {"lattice_angstrom": [[11.361, 0.0, 0.0], [0.0, 11.361, 0.0], [0.0, 0.0, 31.835]], "sites_fractional": [["Ge", 0.0437, 0.0375, 0.4551], ["Ge", 0.2809, 0.2655, 0.4513], ["Ge", 0.9738, 0.4897, 0.445], ["Ge", 0.2867, 0.7585, 0.4441], ["Ge", 0.4943, 0.9726, 0.4502], ["Ge", 0.761, 0.2746, 0.445], ["Ge", 0.5201, 0.5166, 0.4423], ["Ge", 0.7372, 0.7182, 0.4437], ["Ge", 0.1374, 0.3879, 0.4068], ["Ge", 0.3898, 0.1215, 0.4053], ["Ge", 0.1359, 0.8804, 0.4076], ["Ge", 0.3897, 0.6304, 0.3966], ["Ge", 0.6272, 0.378, 0.3983], ["Ge", 0.8836, 0.1253, 0.4078], ["Ge", 0.632, 0.8709, 0.4032], ["Ge", 0.8754, 0.6228, 0.3969], ["Ge", 0.0073, 0.2544, 0.3609], ["Ge", 0.2526, 0.0052, 0.3594], ["Ge", 0.0061, 0.7577, 0.3595], ["Ge", 0.2542, 0.5056, 0.3576], ["Ge", 0.5016, 0.2493, 0.3576], ["Ge", 0.756, 0.0029, 0.3606], ["Ge", 0.5092, 0.7576, 0.355], ["Ge", 0.7511, 0.4996, 0.3542], ["Ge", 0.125, 0.125, 0.3123], ["Ge", 0.375, 0.375, 0.3123], ["Ge", 0.125, 0.625, 0.3123], ["Ge", 0.375, 0.875, 0.3123], ["Ge", 0.625, 0.125, 0.3123], ["Ge", 0.875, 0.375, 0.3123], ["Ge", 0.625, 0.625, 0.3123], ["Ge", 0.875, 0.875, 0.3123], ["Ge", 0.0, 0.0, 0.2676], ["Ge", 0.25, 0.25, 0.2676], ["Ge", 0.0, 0.5, 0.2676], ["Ge", 0.25, 0.75, 0.2676], ["Ge", 0.5, 0.0, 0.2676], ["Ge", 0.75, 0.25, 0.2676], ["Ge", 0.5, 0.5, 0.2676], ["Ge", 0.75, 0.75, 0.2676], ["Ge", 0.125, 0.375, 0.223], ["Ge", 0.375, 0.125, 0.223], ["Ge", 0.125, 0.875, 0.223], ["Ge", 0.375, 0.625, 0.223], ["Ge", 0.625, 0.375, 0.223], ["Ge", 0.875, 0.125, 0.223], ["Ge", 0.625, 0.875, 0.223], ["Ge", 0.875, 0.625, 0.223], ["Ge", 0.0, 0.25, 0.1784], ["Ge", 0.25, 0.0, 0.1784], ["Ge", 0.0, 0.75, 0.1784], ["Ge", 0.25, 0.5, 0.1784], ["Ge", 0.5, 0.25, 0.1784], ["Ge", 0.75, 0.0, 0.1784], ["Ge", 0.5, 0.75, 0.1784], ["Ge", 0.75, 0.5, 0.1784], ["Ge", 0.125, 0.125, 0.1338], ["Ge", 0.375, 0.375, 0.1338], ["Ge", 0.125, 0.625, 0.1338], ["Ge", 0.375, 0.875, 0.1338], ["Ge", 0.625, 0.125, 0.1338], ["Ge", 0.875, 0.375, 0.1338], ["Ge", 0.625, 0.625, 0.1338], ["Ge", 0.875, 0.875, 0.1338], ["Ge", 0.0006, 0.9984, 0.0863], ["Ge", 0.2439, 0.2629, 0.0885], ["Ge", 0.0005, 0.5014, 0.0893], ["Ge", 0.249, 0.7564, 0.088], ["Ge", 0.4974, 0.999, 0.0896], ["Ge", 0.7534, 0.249, 0.0881], ["Ge", 0.4995, 0.4962, 0.0887], ["Ge", 0.7557, 0.7504, 0.089], ["Ge", 0.1236, 0.3924, 0.0394], ["Ge", 0.3695, 0.1314, 0.0495], ["Ge", 0.1228, 0.8732, 0.0392], ["Ge", 0.3814, 0.6331, 0.0462], ["Ge", 0.6242, 0.369, 0.0444], ["Ge", 0.8772, 0.1269, 0.0408], ["Ge", 0.6305, 0.8776, 0.0463], ["Ge", 0.8986, 0.6402, 0.0446], ["Ge", 0.0192, 0.2413, 0.995], ["Ge", 0.2333, 0.0334, 0.0019], ["Ge", 0.0155, 0.7482, 0.9813], ["Ge", 0.2383, 0.5462, 0.9969], ["Ge", 0.5139, 0.2199, 0.0023], ["Ge", 0.7292, 0.0162, 0.9991], ["Ge", 0.5365, 0.7263, 0.0033], ["Ge", 0.7538, 0.5139, 0.0106], ["Al", 0.647, 0.1179, 0.5304], ["O", 0.4391, 0.4292, 0.4788], ["Ga", 0.1743, 0.3733, 0.8568], ["O", 0.3359, 0.7414, 0.7798], ["O", 0.3631, 0.9076, 0.7264], ["O", 0.4714, 0.7638, 0.9569], ["O", 0.2571, 0.3282, 0.6717], ["O", 0.201, 0.5187, 0.8278], ["Al", 0.8557, 0.9939, 0.5792], ["Ga", 0.8704, 0.7187, 0.6015], ["Ga", 0.9227, 0.4483, 0.9196], ["Al", 0.9838, 0.5626, 0.7474], ["Ga", 0.7986, 0.991, 0.8495], ["Ga", 0.8187, 0.8237, 0.9258], ["Al", 0.8068, 0.669, 0.6983], ["O", 0.8781, 0.8478, 0.5659], ["O", 0.8899, 0.8796, 0.8763], ["Al", 0.7243, 0.8307, 0.7735], ["Al", 0.4008, 0.6964, 0.5829], ["Ga", 0.0977, 0.0534, 0.7693], ["O", 0.1301, 0.6373, 0.7568], ["O", 0.6955, 0.2574, 0.4957], ["Ga", 0.9369, 0.7241, 0.5192], ["O", 0.1182, 0.8939, 0.7565], ["O", 0.3678, 0.6094, 0.5383], ["O", 0.4061, 0.1478, 0.5913], ["O", 0.0482, 0.439, 0.7172], ["O", 0.7336, 0.7012, 0.8042], ["Al", 0.6595, 0.3404, 0.791], ["O", 0.4577, 0.2763, 0.9559], ["O", 0.9716, 0.2885, 0.9407], ["O", 0.9663, 0.6842, 0.7088], ["Al", 0.8045, 0.0993, 0.7596], ["Al", 0.466, 0.4771, 0.7404], ["O", 0.5257, 0.6248, 0.7492], ["Ga", 0.8087, 0.5758, 0.8285], ["O", 0.8044, 0.0979, 0.5423], ["O", 0.8859, 0.6109, 0.5602], ["O", 0.9655, 0.1173, 0.6], ["O", 0.9827, 0.5535, 0.4953], ["O", 0.0198, 0.3093, 0.5296], ["Al", 0.4634, 0.7741, 0.7402], ["O", 0.56, 0.5623, 0.9123], ["Ga", 0.1014, 0.5647, 0.6169], ["O", 0.7722, 0.958, 0.9517], ["Ga", 0.1272, 0.1916, 0.5179], ["Ga", 0.3484, 0.2465, 0.9175], ["Ga", 0.5194, 0.8738, 0.8337], ["Ga", 0.2036, 0.4587, 0.7012], ["Ga", 0.2798, 0.9012, 0.7773], ["O", 0.419, 0.0117, 0.8078], ["O", 0.463, 0.8778, 0.8886], ["O", 0.6234, 0.1225, 0.9837], ["Al", 0.912, 0.0878, 0.6597], ["Ga", 0.0971, 0.7684, 0.7231], ["Ga", 0.5762, 0.6058, 0.8058], ["O", 0.4922, 0.7488, 0.6838], ["O", 0.4992, 0.8106, 0.5944], ["Ga", 0.411, 0.5086, 0.9171], ["O", 0.8176, 0.5397, 0.8851], ["Ga", 0.9128, 0.217, 0.8226], ["Ga", 0.0646, 0.5965, 0.8501], ["Ga", 0.0582, 0.9074, 0.8965], ["O", 0.8288, 0.54, 0.7349], ["O", 0.3665, 0.3882, 0.5836], ["O", 0.6034, 0.3881, 0.7418], ["O", 0.207, 0.1361, 0.7407], ["O", 0.6032, 0.4847, 0.544], ["O", 0.6549, 0.6221, 0.9865], ["O", 0.0437, 0.0467, 0.5118], ["Ga", 0.5598, 0.1622, 0.6099], ["Al", 0.0568, 0.2027, 0.9017], ["Ga", 0.1801, 0.1967, 0.6899], ["O", 0.1963, 0.0045, 0.8144], ["Ga", 0.9619, 0.3623, 0.672], ["O", 0.1835, 0.8247, 0.6765], ["Al", 0.522, 0.8624, 0.6471], ["O", 0.6836, 0.4766, 0.8162], ["Ga", 0.9006, 0.2272, 0.5565], ["Al", 0.969, 0.4709, 0.5461], ["Al", 0.1235, 0.0843, 0.6079], ["O", 0.6284, 0.6171, 0.464], ["O", 0.3895, 0.863, 0.4677], ["O", 0.0923, 0.7718, 0.5263], ["O", 0.8068, 0.0718, 0.7038], ["O", 0.8119, 0.3227, 0.6828], ["O", 0.5236, 0.7109, 0.8445], ["O", 0.8668, 0.382, 0.4591], ["O", 0.7946, 0.4702, 0.9571], ["O", 0.6846, 0.74, 0.9106], ["O", 0.2311, 0.5446, 0.6513], ["O", 0.3062, 0.4948, 0.7435], ["Al", 0.2196, 0.7231, 0.9125], ["O", 0.7702, 0.8074, 0.7221], ["Al", 0.2887, 0.9446, 0.6783], ["O", 0.1798, 0.1902, 0.5755], ["O", 0.4513, 0.4758, 0.8004], ["O", 0.6379, 0.1022, 0.7512], ["O", 0.3987, 0.3777, 0.8826], ["O", 0.2847, 0.2575, 0.5098], ["O", 0.6228, 0.2447, 0.566], ["O", 0.0177, 0.2036, 0.6742], ["Al", 0.3568, 0.9606, 0.9153], ["O", 0.6908, 0.5689, 0.6753], ["O", 0.8303, 0.7802, 0.4818], ["O", 0.3132, 0.4644, 0.9596], ["O", 0.4554, 0.4677, 0.6829], ["O", 0.0996, 0.7336, 0.8754], ["Al", 0.2058, 0.6443, 0.5319], ["O", 0.7965, 0.0106, 0.6295], ["O", 0.9619, 0.9332, 0.6702], ["O", 0.5441, 0.2539, 0.8151], ["O", 0.8024, 0.9603, 0.7894], ["O", 0.893, 0.6917, 0.9507], ["O", 0.3477, 0.6503, 0.8992], ["O", 0.2252, 0.6525, 0.4765], ["O", 0.0152, 0.8804, 0.9522], ["O", 0.2509, 0.7403, 0.5797], ["O", 0.0615, 0.4862, 0.8932], ["Ga", 0.5373, 0.6016, 0.665], ["O", 0.349, 0.0138, 0.9664], ["Al", 0.2631, 0.5964, 0.7831], ["O", 0.9585, 0.5653, 0.8065], ["O", 0.8343, 0.3765, 0.5591], ["O", 0.5683, 0.0446, 0.4905], ["Ga", 0.4494, 0.4733, 0.5359], ["Al", 0.3205, 0.2488, 0.5661], ["Ga", 0.4273, 0.9775, 0.579], ["O", 0.2009, 0.0644, 0.6563], ["O", 0.6295, 0.9403, 0.6754], ["O", 0.1941, 0.2811, 0.9056], ["O", 0.5667, 0.8501, 0.7742], ["O", 0.2276, 0.877, 0.9103], ["O", 0.0309, 0.2866, 0.8513], ["Ga", 0.562, 0.0926, 0.8018], ["Al", 0.689, 0.3644, 0.5403], ["O", 0.959, 0.1258, 0.7758], ["O", 0.2986, 0.9612, 0.5466], ["O", 0.1329, 0.1417, 0.9773], ["O", 0.996, 0.445, 0.6249], ["O", 0.7857, 0.2511, 0.7858], ["Al", 0.4236, 0.3488, 0.8294], ["O", 0.0243, 0.708, 0.6242], ["O", 0.3583, 0.1027, 0.8886], ["Al", 0.3609, 0.457, 0.6358], ["O", 0.1193, 0.5345, 0.5598], ["Al", 0.5146, 0.7264, 0.9032], ["O", 0.7899, 0.7556, 0.6483], ["Al", 0.7095, 0.5904, 0.9268], ["Al", 0.7891, 0.9002, 0.6733], ["Ga", 0.3015, 0.1102, 0.8346], ["O", 0.4005, 0.9547, 0.6414], ["Al", 0.644, 0.0853, 0.6954], ["O", 0.1443, 0.167, 0.4568], ["Al", 0.0651, 0.8474, 0.6417], ["O", 0.4485, 0.5841, 0.617], ["O", 0.0733, 0.0617, 0.8864], ["Ga", 0.7263, 0.4343, 0.707], ["O", 0.6325, 0.996, 0.8422], ["O", 0.5871, 0.0263, 0.575], ["Al", 0.1835, 0.8666, 0.5567], ["O", 0.1552, 0.6641, 0.9633], ["O", 0.5837, 0.1886, 0.6637], ["O", 0.2884, 0.2704, 0.8227], ["O", 0.8371, 0.1398, 0.8632], ["O", 0.1042, 0.9333, 0.5979]]}, "structure_after_r2scan": {"lattice_angstrom": [[11.361, 0.0, 0.0], [0.0, 11.361, 0.0], [0.0, 0.0, 31.835]], "sites_fractional": [["Ge", 0.0317, 0.0304, 0.4528], ["Ge", 0.2663, 0.2553, 0.4481], ["Ge", 0.9668, 0.4845, 0.4437], ["Ge", 0.2783, 0.7574, 0.443], ["Ge", 0.4826, 0.9686, 0.45], ["Ge", 0.7529, 0.2691, 0.4443], ["Ge", 0.5149, 0.5139, 0.4404], ["Ge", 0.7288, 0.7127, 0.4409], ["Ge", 0.1331, 0.3872, 0.4066], ["Ge", 0.3841, 0.1178, 0.4047], ["Ge", 0.129, 0.8767, 0.4069], ["Ge", 0.3848, 0.6305, 0.3966], ["Ge", 0.6214, 0.3732, 0.398], ["Ge", 0.8747, 0.1218, 0.4073], ["Ge", 0.6244, 0.8689, 0.4037], ["Ge", 0.8707, 0.6188, 0.3957], ["Ge", 0.0037, 0.2519, 0.3607], ["Ge", 0.2486, 0.0018, 0.3587], ["Ge", 0.0019, 0.7542, 0.3583], ["Ge", 0.2518, 0.5039, 0.357], ["Ge", 0.4972, 0.2456, 0.3565], ["Ge", 0.7508, 0.9988, 0.3595], ["Ge", 0.5062, 0.755, 0.3543], ["Ge", 0.7468, 0.4947, 0.3535], ["Ge", 0.125, 0.125, 0.3123], ["Ge", 0.375, 0.375, 0.3123], ["Ge", 0.125, 0.625, 0.3123], ["Ge", 0.375, 0.875, 0.3123], ["Ge", 0.625, 0.125, 0.3123], ["Ge", 0.875, 0.375, 0.3123], ["Ge", 0.625, 0.625, 0.3123], ["Ge", 0.875, 0.875, 0.3123], ["Ge", 0.0, 0.0, 0.2676], ["Ge", 0.25, 0.25, 0.2676], ["Ge", 0.0, 0.5, 0.2676], ["Ge", 0.25, 0.75, 0.2676], ["Ge", 0.5, 0.0, 0.2676], ["Ge", 0.75, 0.25, 0.2676], ["Ge", 0.5, 0.5, 0.2676], ["Ge", 0.75, 0.75, 0.2676], ["Ge", 0.125, 0.375, 0.223], ["Ge", 0.375, 0.125, 0.223], ["Ge", 0.125, 0.875, 0.223], ["Ge", 0.375, 0.625, 0.223], ["Ge", 0.625, 0.375, 0.223], ["Ge", 0.875, 0.125, 0.223], ["Ge", 0.625, 0.875, 0.223], ["Ge", 0.875, 0.625, 0.223], ["Ge", 0.0, 0.25, 0.1784], ["Ge", 0.25, 0.0, 0.1784], ["Ge", 0.0, 0.75, 0.1784], ["Ge", 0.25, 0.5, 0.1784], ["Ge", 0.5, 0.25, 0.1784], ["Ge", 0.75, 0.0, 0.1784], ["Ge", 0.5, 0.75, 0.1784], ["Ge", 0.75, 0.5, 0.1784], ["Ge", 0.125, 0.125, 0.1338], ["Ge", 0.375, 0.375, 0.1338], ["Ge", 0.125, 0.625, 0.1338], ["Ge", 0.375, 0.875, 0.1338], ["Ge", 0.625, 0.125, 0.1338], ["Ge", 0.875, 0.375, 0.1338], ["Ge", 0.625, 0.625, 0.1338], ["Ge", 0.875, 0.875, 0.1338], ["Ge", 0.0009, 0.9964, 0.0864], ["Ge", 0.2448, 0.2608, 0.0886], ["Ge", 0.9999, 0.5002, 0.0895], ["Ge", 0.2472, 0.7565, 0.088], ["Ge", 0.4981, 0.9974, 0.09], ["Ge", 0.752, 0.2479, 0.088], ["Ge", 0.4972, 0.4961, 0.0891], ["Ge", 0.7542, 0.7502, 0.0888], ["Ge", 0.1186, 0.3866, 0.0391], ["Ge", 0.3677, 0.1263, 0.0497], ["Ge", 0.1158, 0.8661, 0.0382], ["Ge", 0.3746, 0.6278, 0.0458], ["Ge", 0.6162, 0.3639, 0.0444], ["Ge", 0.8721, 0.1201, 0.0405], ["Ge", 0.625, 0.8725, 0.0449], ["Ge", 0.8893, 0.6312, 0.0441], ["Ge", 0.0143, 0.2328, 0.9952], ["Ge", 0.2293, 0.0265, 0.0038], ["Ge", 0.0009, 0.7338, 0.9822], ["Ge", 0.2316, 0.5364, 0.9967], ["Ge", 0.5087, 0.2146, 0.002], ["Ge", 0.7238, 0.0111, 0.9981], ["Ge", 0.5278, 0.7194, 0.0028], ["Ge", 0.7438, 0.5066, 0.0105], ["Al", 0.6284, 0.1044, 0.5328], ["O", 0.4339, 0.4309, 0.4781], ["Ga", 0.164, 0.3576, 0.8555], ["O", 0.3195, 0.7176, 0.7825], ["O", 0.3386, 0.8856, 0.7307], ["O", 0.4607, 0.7525, 0.9562], ["O", 0.2383, 0.3056, 0.6731], ["O", 0.185, 0.5005, 0.8267], ["Al", 0.854, 0.9764, 0.5762], ["Ga", 0.8572, 0.7062, 0.6003], ["Ga", 0.9078, 0.4347, 0.9191], ["Al", 0.9666, 0.5462, 0.7458], ["Ga", 0.7906, 0.9786, 0.8477], ["Ga", 0.8084, 0.8154, 0.9255], ["Al", 0.7909, 0.6598, 0.6979], ["O", 0.8519, 0.8274, 0.5619], ["O", 0.8807, 0.8687, 0.8754], ["Al", 0.7091, 0.8205, 0.7724], ["Al", 0.3794, 0.6983, 0.5825], ["Ga", 0.0807, 0.0235, 0.7643], ["O", 0.1179, 0.6136, 0.7543], ["O", 0.6887, 0.2535, 0.4953], ["Ga", 0.9176, 0.7047, 0.5172], ["O", 0.0912, 0.8599, 0.763], ["O", 0.3577, 0.6119, 0.5373], ["O", 0.3799, 0.1559, 0.5936], ["O", 0.0282, 0.4274, 0.7128], ["O", 0.7201, 0.6903, 0.8026], ["Al", 0.6494, 0.3291, 0.7885], ["O", 0.4477, 0.265, 0.9552], ["O", 0.9624, 0.2753, 0.9401], ["O", 0.9482, 0.6714, 0.7096], ["Al", 0.7934, 0.0883, 0.7566], ["Al", 0.4506, 0.4643, 0.7382], ["O", 0.5075, 0.6128, 0.748], ["Ga", 0.7932, 0.5645, 0.8275], ["O", 0.7855, 0.0813, 0.542], ["O", 0.875, 0.5947, 0.5606], ["O", 0.9548, 0.1075, 0.5954], ["O", 0.9696, 0.5427, 0.4952], ["O", 0.9975, 0.3013, 0.5255], ["Al", 0.4446, 0.7631, 0.7416], ["O", 0.5511, 0.5517, 0.912], ["Ga", 0.0901, 0.5567, 0.6141], ["O", 0.7597, 0.9515, 0.9499], ["Ga", 0.1111, 0.1917, 0.5144], ["Ga", 0.3367, 0.2333, 0.9177], ["Ga", 0.5083, 0.8643, 0.8341], ["Ga", 0.1866, 0.4393, 0.6991], ["Ga", 0.254, 0.87, 0.7803], ["O", 0.4122, 0.003, 0.8094], ["O", 0.4494, 0.8658, 0.8882], ["O", 0.6206, 0.1204, 0.9835], ["Al", 0.8993, 0.0749, 0.6562], ["Ga", 0.0831, 0.748, 0.7228], ["Ga", 0.5596, 0.5942, 0.8046], ["O", 0.4738, 0.7456, 0.6851], ["O", 0.4566, 0.8228, 0.5983], ["Ga", 0.4027, 0.4949, 0.9166], ["O", 0.8043, 0.5276, 0.884], ["Ga", 0.9068, 0.204, 0.8185], ["Ga", 0.0491, 0.5804, 0.849], ["Ga", 0.0469, 0.8949, 0.8973], ["O", 0.8113, 0.5256, 0.7335], ["O", 0.3546, 0.3912, 0.5811], ["O", 0.5876, 0.3765, 0.7399], ["O", 0.1858, 0.0671, 0.7226], ["O", 0.5952, 0.4794, 0.5461], ["O", 0.6463, 0.6151, 0.986], ["O", 0.032, 0.0408, 0.5099], ["Ga", 0.5373, 0.1656, 0.6102], ["Al", 0.045, 0.1904, 0.9003], ["Ga", 0.1526, 0.1752, 0.6793], ["O", 0.1857, 0.9981, 0.8097], ["Ga", 0.9424, 0.3543, 0.6667], ["O", 0.1624, 0.822, 0.6785], ["Al", 0.4934, 0.8665, 0.6512], ["O", 0.6684, 0.4653, 0.8141], ["Ga", 0.8838, 0.213, 0.5545], ["Al", 0.9562, 0.4558, 0.547], ["Al", 0.1208, 0.0586, 0.5936], ["O", 0.6226, 0.6123, 0.4629], ["O", 0.3728, 0.8655, 0.4695], ["O", 0.0736, 0.7563, 0.5232], ["O", 0.79, 0.0683, 0.7006], ["O", 0.7897, 0.322, 0.6744], ["O", 0.5123, 0.6998, 0.844], ["O", 0.8597, 0.3769, 0.4553], ["O", 0.7832, 0.4602, 0.9569], ["O", 0.6734, 0.7322, 0.9095], ["O", 0.2172, 0.5285, 0.6497], ["O", 0.2912, 0.4727, 0.7413], ["Al", 0.2069, 0.7065, 0.912], ["O", 0.7503, 0.7979, 0.7206], ["Al", 0.2566, 0.9535, 0.6863], ["O", 0.1596, 0.1951, 0.5718], ["O", 0.4329, 0.465, 0.7992], ["O", 0.6258, 0.092, 0.7505], ["O", 0.3883, 0.3636, 0.8817], ["O", 0.272, 0.2554, 0.5066], ["O", 0.605, 0.2372, 0.565], ["O", 0.9916, 0.1956, 0.6734], ["Al", 0.3432, 0.947, 0.9157], ["O", 0.6732, 0.5646, 0.675], ["O", 0.8211, 0.7722, 0.4794], ["O", 0.3042, 0.4529, 0.9591], ["O", 0.4417, 0.4624, 0.6801], ["O", 0.0887, 0.7164, 0.8743], ["Al", 0.1921, 0.6346, 0.5287], ["O", 0.7895, 0.9922, 0.6262], ["O", 0.9434, 0.9241, 0.6737], ["O", 0.5355, 0.2443, 0.8139], ["O", 0.792, 0.9499, 0.787], ["O", 0.8767, 0.6799, 0.9499], ["O", 0.3371, 0.6361, 0.8989], ["O", 0.2176, 0.6467, 0.4742], ["O", 0.9985, 0.8651, 0.9518], ["O", 0.2281, 0.7316, 0.5785], ["O", 0.0445, 0.4693, 0.8914], ["Ga", 0.5219, 0.6016, 0.6652], ["O", 0.3386, 0.0025, 0.9661], ["Al", 0.2501, 0.5723, 0.7821], ["O", 0.9431, 0.5499, 0.8049], ["O", 0.8198, 0.362, 0.5607], ["O", 0.5501, 0.04, 0.4918], ["Ga", 0.4435, 0.4779, 0.5338], ["Al", 0.3002, 0.2545, 0.5637], ["Ga", 0.391, 0.9859, 0.588], ["O", 0.1698, 0.0455, 0.6456], ["O", 0.6148, 0.9367, 0.6737], ["O", 0.1831, 0.2683, 0.9043], ["O", 0.5516, 0.8377, 0.7743], ["O", 0.2149, 0.8611, 0.9103], ["O", 0.0241, 0.2695, 0.8485], ["Ga", 0.553, 0.0819, 0.8017], ["Al", 0.6764, 0.3555, 0.5402], ["O", 0.9524, 0.1135, 0.7709], ["O", 0.2413, 0.9722, 0.5631], ["O", 0.1294, 0.1349, 0.9786], ["O", 0.9873, 0.4325, 0.6194], ["O", 0.7778, 0.2412, 0.7827], ["Al", 0.413, 0.3362, 0.8284], ["O", 0.0109, 0.6969, 0.6253], ["O", 0.3431, 0.0892, 0.8886], ["Al", 0.3529, 0.4608, 0.6321], ["O", 0.1112, 0.5231, 0.5575], ["Al", 0.5033, 0.7141, 0.9028], ["O", 0.7797, 0.7447, 0.6476], ["Al", 0.7014, 0.5841, 0.9269], ["Al", 0.7723, 0.8902, 0.6716], ["Ga", 0.292, 0.0959, 0.8341], ["O", 0.3788, 0.9678, 0.6514], ["Al", 0.6293, 0.0813, 0.6943], ["O", 0.1295, 0.1623, 0.4545], ["Al", 0.0432, 0.8408, 0.6436], ["O", 0.4356, 0.5897, 0.6161], ["O", 0.0662, 0.0484, 0.8867], ["Ga", 0.7077, 0.4252, 0.7038], ["O", 0.6253, 0.9833, 0.8414], ["O", 0.5537, 0.025, 0.5778], ["Al", 0.1459, 0.8488, 0.5581], ["O", 0.1434, 0.6501, 0.9631], ["O", 0.5663, 0.1866, 0.664], ["O", 0.2789, 0.2558, 0.8207], ["O", 0.8323, 0.1273, 0.8595], ["O", 0.0492, 0.9129, 0.5946]]}, "definitions": "The barrier for holes is the channel's valence edge less the insulator's, and that for electrons is the insulator's conduction edge less the channel's. By our own rule, the glass's valence edge passes over one filled level for every 20 anions, which in oxides usually puts it 0.2 to 0.7 eV under the highest, and with nitrogen can put it further. Its conduction edge passes over up to as many empty levels that are spread over fewer than ten atoms.", "run_times": ["r²SCAN and HSE06 on the channel's crystal in our DFT code (8 atoms): 44 s on 16 vCPUs (Intel Xeon).", "melt, quench and vibrations of the glass with PET-MAD, 6 runs (125 atoms): 2,563 to 3,198 s each on 4 vCPUs (AMD EPYC).", "r²SCAN relaxation of the glass in our DFT code, 6 runs (125 atoms): 83 to 258 s each on 16 vCPUs (AMD EPYC).", "levels of the glass in our DFT code, once with HSE06 and twice with dielectric-dependent PBE0, 6 runs (125 atoms): 264 to 330 s each on 16 vCPUs (AMD EPYC).", "melt and quench of the insulator on the channel with PET-MAD, 10 runs (254 atoms): 1,251 to 1,963 s each on 16 vCPUs (AMD EPYC).", "r²SCAN relaxation of the stack in our DFT code, 10 runs (254 atoms): 256 to 722 s each on 16 vCPUs (AMD EPYC, Intel Xeon)."]}